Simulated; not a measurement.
{"formula": "ZrTi2Ga4", "space_group": "I4/mmm", "property": "surface energy and work function", "of": {"face": "(1 0 1)", "termination": "2 Ga, with Ti at 0.23 Å beneath it as cut"}, "method": {"name": "r²SCAN on a slab", "program": "dft", "known_error": "In our r²SCAN tests, work functions were 0.2 eV too low on average and up to 0.7 (37 faces of 16 crystals), and five elements' mean surface energies within 21% of measurement; compounds' are untested."}, "notes": ["The surface stress is rough: in our test on one face of a metal, it went from 0.8 to 1.9 N/m with the mesh and the thickness.", "The slab is bare and stoichiometric. A learned potential (PET-OMat) chose its cut and starting positions, from which r²SCAN relaxed it. A reconstruction may have been missed, and no other thickness was tried."], "structure": {"cell": {"a": 6.524, "c": 5.438}, "sites": [["Zr", "2a", 0, 0, 0], ["Ti", "4d", 0, 0.5, 0.25], ["Ga", "8h", 0.3051, 0.3051, 0]], "relaxed_in": "r²SCAN", "starting_structure": "a calculated one from the Materials Project", "slab": {"atoms": 28, "thickness_A": 16.7, "surface_cell": {"a": 5.35, "b": 5.35, "gamma": 104.9}}}, "values": {"surface_energy_J_per_m2": 1.54, "work_function_eV": 4.51, "tensile_surface_stress_averaged_over_directions_N_per_m": 1.6, "outer_atoms_move_out_from_slab_middle_A": {"Ga": -0.09}}, "ground_state": {"method": "r²SCAN", "program": "dft", "energy_above_hull_meV_per_atom": 0, "magnetic_order": "none"}, "notes_on_the_results": {"notes": ["The cut breaks 14.4 Ga–Ga (2.54 to 2.90 Å), 14.4 Ti–Ga (2.73 Å), 14.4 Zr–Ga (3.26 Å), 7.2 Zr–Ti (3.53 Å) and 3.6 Ti–Ti (2.72 Å) bonds per nm², for the two new faces together."]}, "run_times": {"this_property": ["The learned potential PET-OMat, first guess at the structure, which DFT may not use (7 atoms): 11 s on 4 vCPUs (AMD EPYC).", "The learned potential PET-OMat, screening and relaxations of candidate slabs, 3 runs (at most 112 atoms): from 39 s (1 face) to 1.9 min (12 faces) on 16 vCPUs, summing to 3.4 min.", "r²SCAN relaxation in a fixed cell, 3 runs (cell with vacuum, 5 steps): from 21 s (28 atoms, 49 k-points) to 43 s (28 atoms, 42 k-points) on 16 vCPUs (AMD EPYC), summing to 88 s.", "r²SCAN single point, 3 runs (cell with vacuum): from 26 s (21 atoms, 121 k-points) to 40 s (28 atoms, 121 k-points) on 16 vCPUs (AMD EPYC), summing to 96 s.", "r²SCAN single point, 3 runs (7 atoms): from 43 s (1,800 k-points) to 46 s (1,936 k-points) on 4 vCPUs (AMD EPYC), summing to 2.2 min.", "Together these used 1.9 vCPU-hours.", "These runs were for 3 cuts of its faces together."]}}